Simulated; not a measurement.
{"formula": "Ca2Ni4As3P", "space_group": "P-4m2", "property": "band gap", "method": {"name": "HSE06, without phonons or spin–orbit coupling", "program": "dft", "known_error": "In our tests HSE06 closed several narrow gaps, of up to 0.3 eV, and an optical one of 0.75 eV. A zero can also be false where the real crystal has a lower symmetry."}, "values": {"band_gap_eV": 0.0}, "structure": {"cell": {"a": 4.08, "c": 9.451}, "sites": [["Ca", "2g", 0, 0.5, 0.2533], ["Ni", "1a", 0, 0, 0], ["Ni", "1b", 0.5, 0.5, 0], ["Ni", "2g", 0, 0.5, 0.6148], ["As", "1c", 0.5, 0.5, 0.5], ["As", "2g", 0, 0.5, 0.8662], ["P", "1d", 0, 0, 0.5]], "relaxed_in": "r²SCAN", "starting_structure": "a calculated one from the Alexandria database"}, "ground_state": {"method": "r²SCAN", "program": "dft", "energy_above_hull_meV_per_atom": 38, "band_gap_eV": 0.0, "magnetic_order": "none"}, "run_times": {"this_property": ["HSE06 single point with band energies (10 atoms, 147 k-points, bands at 7 k-points): 42 s on 16 vCPUs (AMD EPYC)."]}}